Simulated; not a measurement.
{"formula": "Rh2SnGe", "space_group": "P2_1/c", "property": "plasma frequency and Fermi velocity", "method": {"name": "r²SCAN", "program": "The DFT code and BoltzTraP2 26.3.1", "known_error": "In our tests on 28 metals, its plasma frequencies missed the measured ones by 13% in the median and were mostly too high, most of all in the magnets Fe and FeSn, at 1.7 and 2.6 times the measured."}, "notes": ["BoltzTraP2 interpolated the bands from 550 irreducible k-points. The sums over the Fermi surface are at 300 K, without spin–orbit coupling. The plasma frequency is Drude's, unscreened. All electrons are taken to have one mean free path λ, which isn't calculated. Correlations that make electrons heavier are left out."], "structure": {"cell": {"a": 7.241, "b": 6.483, "c": 5.731, "beta": 89.92}, "sites": [["Rh", "4e", 0.0965, 0.2105, 0.4935], ["Rh", "4e", 0.3337, 0.7172, 0.0088], ["Sn", "4e", 0.3808, 0.0982, 0.2119], ["Ge", "4e", 0.1191, 0.556, 0.2997]], "relaxed_in": "r²SCAN", "starting_structure": "a calculated one from the Alexandria database"}, "values": {"plasma_frequency_eV": 3.82, "rms_fermi_velocity_1e5_m_per_s": 4.58, "resistivity_times_mean_free_path_1e-16_ohm_m2": 16.9, "lowest_plasma_frequency_eV": 2.51, "highest_plasma_frequency_eV": 5.07, "resistivity_times_mean_free_path_along_best_axis_1e-16_ohm_m2": 10.4, "resistivity_times_mean_free_path_along_worst_axis_1e-16_ohm_m2": 31.6}, "ground_state": {"method": "r²SCAN", "program": "dft", "energy_above_hull_meV_per_atom": 0, "magnetic_order": "none"}, "notes_on_the_results": {"notes": ["The plasma frequency is 5.07 eV along a, 3.42 along b and 2.51 along c, with a root mean square of 3.82. On their own k-mesh, these sums have 0.45 states per eV and atom at the Fermi level.", "The resistivity times λ is 10.4 × 10⁻¹⁶ Ω m² along a, 20.2 along b and 31.6 along c, with a harmonic mean of 16.9."]}, "run_times": {"this_property": ["r²SCAN single point with band energies, 5 runs (16 atoms, 160 k-points): from 21 s (bands at 86 k-points) to 55 s (bands at 320 k-points) on 16 vCPUs (AMD EPYC), summing to 2.9 min.", "BoltzTraP2, band interpolation and Boltzmann transport, 3 runs (16 atoms, 6 bands): from 4 s (86 irreducible k-points) to 7 s (550 irreducible k-points) on 4 vCPUs (AMD EPYC), summing to 15 s.", "Together these used 47 vCPU-minutes."]}}